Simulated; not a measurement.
{"formula": "Ga7AlAs8", "space_group": "F-43m", "property": "self-trapping of a carrier as a small polaron", "of": {"carrier": "electron"}, "method": {"name": "r²SCAN supercell at one k-point, searched from several distortions in PBEsol, with the carrier's self-interaction avoided by taking its energy from an orbital of the distorted, neutral cell and its forces from a run with a twentieth of it", "program": "VASP 6.6.1, with our DFT code for the permittivities", "known_error": "In 34 cases in oxides and halides, of which only three were free holes, it agreed with measurement on whether a carrier traps itself."}, "notes": ["A starting distortion around a single atom was calculated for Ga, and for no other element.", "Only a few of the crystal's bonds and sites were distorted, so a trap elsewhere isn't ruled out."], "values": {"trapping_energy_eV": 0.0}, "structure": {"cell": {"a": 11.337}, "sites": [["Ga", "4a", 0, 0, 0], ["Ga", "24g", 0.0002, 0.25, 0.25], ["Al", "4b", 0.5, 0.5, 0.5], ["As", "16e", 0.3751, 0.3751, 0.3751], ["As", "16e", 0.875, 0.875, 0.875]], "relaxed_in": "r²SCAN", "starting_structure": "an ordered model of a disordered alloy, made by putting other elements into a structure from the Materials Project or the Crystallography Open Database and relaxing it with the learned potential PET-OMat"}, "ground_state": {"method": "r²SCAN", "program": "our DFT code", "energy_above_hull_meV_per_atom": 1, "magnetic_order": "none"}, "notes_on_the_results": {"notes": ["The supercell has 64 atoms, and its images lie 11.3 Å apart. In that cell, at one mean-value k-point, away from Γ, VASP relaxed three starting distortions with PBEsol, in which none bound the electron, and then the likeliest of them with r²SCAN. In r²SCAN, at that k-point, the undistorted cell's lowest empty orbital is 59% on Ga and 39% on As, counting only what lies within spheres about the atoms, which would miss much of it if it is s-like.", "No self-trapped electron was found. From the likeliest starting structure it spread too far to count as localised in both functionals, even when the forces that it exerts on the atoms were artificially increased. So the trapping energy is given as 0. A large polaron, wider than the cell, isn't ruled out.", "The remaining notes are on the crystal's structure and ground state.", "At its size, the gap in r²SCAN is typically 20 to 40% too narrow, by our tests, and can be under half the real one."]}, "run_times": {"this_property": ["Our DFT code, r²SCAN single point (16 atoms, 3×3×3 k-mesh): 10 s on 4 vCPUs (AMD EPYC).", "Our DFT code, r²SCAN DFPT Γ-point phonons, permittivity and Born charges with their ground state (16 atoms, 4×4×4 k-mesh, 7×7×7 k-mesh for the density and further k-points of its own for the field's response): 89 s on 16 vCPUs (AMD EPYC)."]}}